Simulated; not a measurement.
{"property": "how strain changes a hop's barrier", "host": "zinc-blende CdTe", "formula": "CdTe", "defect": "an interstitial Sb", "symbol": "Sb_i", "method": "Plane-wave PAW DFT, in a supercell of 256 sites with one k-point away from Γ, Gaussian smearing of 0.01 eV and no symmetry, at 0 K and without vibrations, dispersion or spin–orbit coupling. The starts are the lowest form and the highest saddle of the lowest path for long-range travel that a search with elastic bands had found in r²SCAN, without strain and with an older build. r²SCAN relaxed the atoms to 0.005 eV/Å without strain, and to 0.01 at each strain of the series. The saddle, to twice those forces, came from a minimum-mode search that tested its curvature and order once but not its ends, and was mostly followed by relaxations across that mode and our own Newton steps along it. HSE06 and PBEsol each moved the atoms again, without strain. Each method has its own lattice and elastic constants, and its cutoff's middle is 450 eV in r²SCAN, 390 eV in HSE06 and 390 eV in PBEsol. Each relaxed cell was searched for lower electronic states. A strained one starts from the unstrained structure and magnetic order, so another form may come lower under strain. Dipoles come from the stress less the perfect supercell's, averaged over the defect's own symmetry. Charged formation energies have Kumagai and Oba's correction, with r²SCAN's static permittivity and its slope in the strain. Their dipoles take the band edge's own slope, in place of the program's estimated offset. A barrier is a plain difference of energies.", "known_error": "This kind missed its check against measurements. The main methods missed five measured migration volumes, all small, by 93% of their mean size on average. Only one was in a host with a gap, germanium, where r²SCAN has the right sign but over twice the size. No saddle's anisotropy was checked. A migration volume can depend on the supercell's size, mostly in oxides and Ge. In r²SCAN a larger supercell changed 13 of 77 migration volumes by over 10% and 0.5 Å³, with a median of 19% among those. Ten of them were among the 32 in oxides, and two among the five in Ge.", "definitions": "Strain and stress are positive in tension. The conventional cell's a lies along x and its b in the plane of x and y, and tensors are listed as xx, yy, zz, yz, xz and xy. The elastic dipole is minus the formation energy's slope in the strain, with the atoms' chemical potentials fixed. The relaxation volume is that energy's slope in the pressure, where 1 Å³ is 6.24 meV/GPa. It's the crystal's change of volume at a fixed number of sites. An atom's listed neighbours are only its nearest, and may leave out bonds that are over about a tenth longer. A charged defect's values depend on where its electrons go, and have the Fermi level tied to the valence band's top unless they name the conduction band. Where a strain splits either edge, dipoles and slopes take its mean. The barrier is the saddle's energy over the lowest form's, which needn't lie beside it, and leaves out the defect's formation. The migration dipole is the saddle's less the mean over the lowest form's orientations, and a positive migration volume means that pressure raises the barrier. Under biaxial strain the crystal is a film on the named plane with a free face, and under uniaxial stress a bar along the named direction with free sides, both by linear elasticity. Slopes are for the printed orientation under each equivalent plane or direction. The series takes at each sign the one that lowers the energy most, as if the defect could turn, and does so for the form and the saddle separately, so it gives the easiest copy of this hop, which needn't be enough for long-range travel. The barrier's slopes hold only while a strain splits the lowest form's orientations by less than kT.", "notes": ["In its lowest form the added Sb has taken a site of Cd, and the atom between the sites is the Cd that it ousted.", "Another form lay within 0.15 eV of the lowest, and could fall below it under strain.", "This charge needn't be the stable one at a given Fermi level."], "host_crystal": {"space_group": "F-43m", "a_b_c_Å": {"r²SCAN": [6.557, 6.557, 6.557], "HSE06": [6.564, 6.564, 6.564], "PBEsol": [6.489, 6.489, 6.489]}, "volume_per_atom_Å3": {"r²SCAN": 35.25, "HSE06": 35.35, "PBEsol": 34.16}, "bulk_modulus_GPa": {"r²SCAN": 40, "HSE06": 40, "PBEsol": 41}, "elastic_constants_in_r²SCAN_GPa": {"C11": 52, "C12": 35, "C44": 20}, "band_gap_eV": {"r²SCAN": 1.17, "HSE06": 1.5, "PBEsol": 0.65}, "gap_under_pressure_meV_per_GPa": {"r²SCAN": 79.7, "HSE06": 86.0, "PBEsol": 70.5}}, "lowest_form": {"charge": 3, "net_spin_μB": 0, "structure_in_r²SCAN": {"point_group_within_0.04_Å": "mm2", "in_words": "One Sb has 2 Te at 2.90 Å and 2 Te at 3.10 to 3.11 Å, and lies on a site of Cd, which in the perfect crystal has 4 neighbours at a mean 2.84 Å. One Cd lies between the sites, with 4 Te at 2.87 to 2.90 Å and 1 Cd at 3.43 Å. The host's other largest moves are Cd by 0.31 Å and Cd by 0.31 Å.", "nearest_atoms_Å": ["Sb -1.75 0.00 0.00", "Cd 1.75 0.00 0.00", "Te 3.38 -1.67 -1.66", "Te 3.38 1.66 1.67", "Te -3.42 -1.69 -1.68", "Te 0.18 1.73 -1.73", "Te -3.42 1.68 1.69", "Te 0.17 -1.72 1.72", "Cd 5.17 0.00 0.00", "Cd 5.15 3.45 3.45", "Cd 5.15 -3.45 -3.45"]}, "Bader_charges_and_volumes_in_r²SCAN": "Sb +0.62 e and 33.6 Å³; Cd +0.60 e and 22.1 Å³; the perfect host's Cd +0.62 e and 24.9 Å³; the perfect host's Te -0.62 e and 45.6 Å³", "elastic_dipole_eV": {"r²SCAN": [15.7, 14.0, 14.0, -0.4, 0.0, 0.0], "HSE06": [15.8, 13.9, 13.9, -0.6, -1.9, 1.9], "PBEsol": [15.4, 13.7, 13.7, -0.2, 0.0, 0.0]}, "relaxation_volume_Å3": {"r²SCAN": 58.0, "HSE06": 59.0, "PBEsol": 55.3}, "relaxation_volume_with_the_Fermi_level_at_the_conduction_band_Å3": {"r²SCAN": 96.3, "HSE06": 100.3, "PBEsol": 89.2}}, "saddle": {"charge": 3, "net_spin_μB": 0, "structure_in_r²SCAN": {"point_group_within_0.04_Å": "m", "in_words": "One Sb has 2 Te at 2.88 Å and 1 Te at 3.07 Å, and lies 1.15 Å from a site of Cd, which in the perfect crystal has 4 neighbours at a mean 2.84 Å. One Cd lies between the sites, with 4 Te at 2.85 to 2.86 Å and 3 Cd at 3.38 to 3.40 Å. The host's other largest moves are Te by 0.50 Å, Te by 0.34 Å, Cd by 0.31 Å and Cd by 0.31 Å.", "nearest_atoms_Å": ["Cd -0.30 2.03 0.30", "Sb 0.30 -2.03 -0.30", "Te 1.44 0.59 -1.44", "Te -1.71 -0.01 1.71", "Te 1.30 3.65 2.04", "Te -2.04 3.65 -1.30", "Te -2.18 -3.08 -1.31", "Te 1.31 -3.08 2.18", "Cd -3.67 1.81 0.36", "Cd -0.36 1.81 3.67", "Cd -0.35 5.43 0.35", "Cd -0.45 2.12 -3.17", "Cd 3.17 2.12 0.45"]}, "Bader_charges_and_volumes_in_r²SCAN": "Sb +0.62 e and 32.8 Å³; Cd +0.61 e and 21.8 Å³", "elastic_dipole_eV": {"r²SCAN": [11.7, 12.2, 11.7, -2.2, 0.9, 2.2], "HSE06": [11.8, 12.2, 11.8, -2.2, 0.9, 2.2], "PBEsol": [10.9, 11.4, 10.9, -2.2, 1.2, 2.2]}, "relaxation_volume_Å3": {"r²SCAN": 47.2, "HSE06": 48.3, "PBEsol": 43.0}, "relaxation_volume_with_the_Fermi_level_at_the_conduction_band_Å3": {"r²SCAN": 85.5, "HSE06": 89.6, "PBEsol": 76.9}}, "hop": {"largest_moves_between_its_ends": "Sb by (-1.1, 0.9, 1.1) Å", "barrier_eV": {"r²SCAN": 0.51, "HSE06": 0.59, "PBEsol": 0.47}, "migration_dipole_eV": {"r²SCAN": [-2.9, -2.4, -2.9, -2.2, 0.9, 2.2], "HSE06": [-2.8, -2.4, -2.8, -2.2, 0.9, 2.2], "PBEsol": [-3.3, -2.9, -3.3, -2.2, 1.2, 2.2]}, "migration_volume_Å3": {"r²SCAN": -10.7, "HSE06": -10.7, "PBEsol": -12.3}, "slopes_of_the_barrier": {"meV_per_%_of_biaxial_strain": {"(0 0 1), (1 0 0)": {"r²SCAN": 14, "HSE06": 16, "PBEsol": 17}, "(0 1 0)": {"r²SCAN": 26, "HSE06": 25, "PBEsol": 28}}, "meV_per_%_of_strain_under_uniaxial_stress": {"[1 1 0], [0 1 -1]": {"r²SCAN": -15, "HSE06": -14, "PBEsol": -14}, "[1 -1 0], [0 1 1]": {"r²SCAN": 28, "HSE06": 30, "PBEsol": 31}, "[1 0 -1]": {"r²SCAN": 22, "HSE06": 21, "PBEsol": 26}, "[1 0 1]": {"r²SCAN": 4, "HSE06": 3, "PBEsol": 2}}}, "classical_rates_with_an_assumed_prefactor_of_1e13_per_s": {"at_400_°C": {"log10_of_hops_per_s": {"r²SCAN": 9.1, "HSE06": 8.6, "PBEsol": 9.5}, "factor_at_1_GPa_of_pressure": {"r²SCAN": 3.2, "HSE06": 3.2, "PBEsol": 3.8}, "range_of_the_methods_in_decades": 0.9}}}, "agreement_of_the_methods": "Each of the defect's volumes and slopes has 3 methods. Of the 10 that aren't close to zero, they agree on every sign, and their range is a median 11% of the largest size.", "series_in_r²SCAN": {"hydrostatic_pressure": {"volume_change_%": [-1.5, 0.0, 1.5], "pressure_GPa": [0.63, 0.0, -0.58], "lowest_form": {"mean_distance_from_Sb_to_its_4_nearest_Te_Å": [2.998, 3.006, 3.015]}, "saddle": {"mean_distance_from_Sb_to_its_3_nearest_Te_Å": [2.935, 2.94, 2.946]}, "barrier_eV": [0.471, 0.514, 0.552]}, "biaxial_strain_on_(0 0 1)_unless_another_is_named": {"strain_%": [-2.0, -1.0, 0.0, 1.0, 2.0], "stress_GPa": [-0.84, -0.41, 0.0, 0.38, 0.74], "volume_change_per_unit_strain": 0.65, "lowest_form": {"plane": ["(1 0 0)", "(1 0 0)", null, "(0 0 1)", "(0 0 1)"], "mean_distance_from_Sb_to_its_4_nearest_Te_Å": [3.002, 3.005, 3.006, 3.011, 3.016]}, "saddle": {"plane": ["(0 1 0)", "(0 1 0)", null, "(0 0 1)", "(0 0 1)"], "mean_distance_from_Sb_to_its_3_nearest_Te_Å": [2.936, 2.938, 2.94, 2.943, 2.947]}, "barrier_eV": [0.509, 0.513, 0.514, 0.539, 0.558]}, "uniaxial_stress_along_[1 1 0]_unless_another_is_named": {"strain_%": [-1.0, 0.0, 1.0], "stress_GPa": [-0.4, 0.0, 0.39], "volume_change_per_unit_strain": 0.33, "lowest_form": {"direction": ["[0 1 1]", null, "[1 1 0]"], "mean_distance_from_Sb_to_its_4_nearest_Te_Å": [3.005, 3.006, 3.011]}, "saddle": {"direction": ["[1 -1 0]", null, "[1 1 0]"], "mean_distance_from_Sb_to_its_3_nearest_Te_Å": [2.94, 2.94, 2.942]}, "barrier_eV": [0.505, 0.514, 0.52]}}, "run_times": ["r²SCAN relaxation and search for lower states of the perfect supercell, in the DFT code (256 atoms): 874 s on 32 vCPUs (Intel Xeon).", "r²SCAN relaxation and search for lower states, in the DFT code (257 atoms): 1,065 s on 32 vCPUs (Intel Xeon 6975P-C).", "r²SCAN relaxations and searches for lower states under strain of the perfect supercell, in the DFT code, 7 runs (256 atoms): 649 to 2,309 s each on 32 vCPUs (AMD EPYC, AMD EPYC 9755, Intel Xeon 6975P-C).", "r²SCAN relaxations and searches for lower states under strain, in the DFT code (257 atoms): 6,256 s on 32 vCPUs (Intel Xeon 6975P-C).", "r²SCAN saddle search and search for lower states, in the DFT code (257 atoms): 6,072 s on 32 vCPUs (AMD EPYC 9755).", "r²SCAN saddle searches and searches for lower states under strain, in the DFT code (257 atoms): 13,872 s on 32 vCPUs (AMD EPYC 9755).", "HSE06 relaxation and search for lower states of the perfect supercell, in the DFT code (256 atoms): 171 s on one H100.", "HSE06 relaxation and search for lower states, in the DFT code (257 atoms): 209 s on one H100.", "HSE06 saddle search and search for lower states, in the DFT code (257 atoms): 216 s on one H100.", "PBEsol relaxation and search for lower states of the perfect supercell, in the DFT code (256 atoms): 576 s on 32 vCPUs (AMD EPYC 9755).", "PBEsol relaxation and search for lower states, in the DFT code (257 atoms): 471 s on 32 vCPUs (Intel Xeon 6975P-C).", "PBEsol saddle search and search for lower states, in the DFT code (257 atoms): 846 s on 32 vCPUs (AMD EPYC 9755)."]}